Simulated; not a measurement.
{"material": "amorphous As₅₀Sb₁₇Te₃₃", "nominal_atomic_percent": {"As": 50.0, "Sb": 17.0, "Te": 33.0}, "how_its_cells_were_made": "A learned potential (a NEP) cooled 6 melts of about 100 atoms (starting temperature 1200 K) at 0.7 K/ps, under 0.3 GPa, and another, PET-MAD, annealed them. VASP, in r²SCAN+rVV10 without spin, then relaxed each glass's atoms and volume at 0 K. The melts were cooled under a load, which was chosen to bring six trial glasses near their measured densities. So fast a quench leaves more disorder than a real glass has, and the composition may really crystallise or unmix.", "cell": "Number 6 of 6. One cell's values scatter about the glass's.", "atoms_in_the_cell": {"As": 51, "Sb": 17, "Te": 34}, "structure": {"method": "A learned potential's quench, last relaxed in r²SCAN+rVV10 by our DFT code.", "cubic_cell_side_angstrom": 14.556, "positions_angstrom": {"As": [[12.05, 10.76, 6.46], [11.4, 1.93, 13.98], [12.41, 9.23, 9.56], [3.25, 2.75, 5.61], [7.24, 3.36, 6.45], [11.53, 5.59, 0.14], [7.26, 8.36, 8.78], [1.86, 4.8, 2.75], [8.62, 10.39, 8.24], [6.25, 5.63, 5.97], [14.05, 4.43, 12.69], [13.92, 4.99, 0.54], [12.03, 3.87, 7.01], [8.83, 9.4, 12.61], [6.4, 6.78, 11.56], [11.69, 10.95, 3.92], [13.83, 2.62, 1.33], [13.71, 11.0, 0.45], [1.06, 11.85, 5.72], [1.99, 6.94, 13.32], [0.72, 12.54, 9.13], [5.89, 13.91, 3.66], [5.0, 14.13, 13.6], [11.56, 4.13, 12.67], [13.95, 11.26, 2.92], [5.54, 1.79, 5.52], [14.28, 6.88, 12.11], [14.51, 5.39, 4.27], [14.33, 3.63, 6.02], [6.86, 1.03, 2.08], [10.75, 1.96, 5.99], [8.12, 7.02, 6.84], [1.4, 13.88, 7.12], [12.27, 5.31, 3.28], [10.35, 9.07, 7.07], [2.47, 1.11, 1.16], [7.86, 6.33, 0.43], [9.0, 3.22, 4.69], [3.64, 4.96, 4.51], [9.55, 7.07, 9.92], [7.3, 10.72, 6.17], [6.56, 12.12, 2.01], [8.75, 11.45, 2.99], [4.58, 1.87, 0.04], [13.66, 9.13, 7.4], [8.62, 8.81, 5.16], [1.13, 10.49, 7.76], [8.78, 6.94, 12.24], [12.2, 2.85, 3.17], [9.02, 1.14, 3.24], [1.23, 2.48, 2.89]], "Sb": [[0.91, 1.63, 12.57], [5.12, 12.25, 8.09], [11.07, 11.14, 14.47], [10.04, 2.98, 1.53], [6.55, 4.14, 10.87], [2.58, 9.35, 10.38], [7.25, 6.11, 3.06], [0.3, 8.11, 4.54], [3.13, 3.34, 8.24], [13.81, 13.63, 0.05], [0.83, 5.17, 7.96], [5.25, 9.78, 1.2], [10.93, 2.17, 10.23], [2.66, 10.8, 2.21], [7.5, 13.78, 0.14], [9.26, 1.15, 12.47], [7.23, 12.6, 10.17]], "Te": [[2.82, 6.44, 10.87], [3.4, 10.88, 4.94], [5.96, 0.4, 11.29], [13.42, 14.48, 6.67], [2.26, 7.12, 6.49], [4.97, 5.51, 8.29], [10.56, 12.6, 12.09], [3.18, 12.52, 10.21], [4.85, 9.19, 8.12], [9.35, 1.09, 8.11], [8.78, 12.76, 5.29], [1.73, 13.43, 13.22], [0.37, 1.62, 9.83], [7.83, 3.46, 13.35], [12.17, 12.74, 8.42], [12.15, 6.58, 9.93], [14.25, 13.87, 2.85], [14.26, 9.99, 11.23], [5.24, 4.18, 2.52], [8.65, 8.9, 0.64], [11.87, 8.52, 3.11], [6.43, 10.48, 11.94], [10.43, 13.15, 1.82], [5.42, 6.4, 14.01], [11.26, 5.93, 5.6], [8.9, 4.57, 9.3], [5.73, 8.44, 3.67], [3.32, 14.05, 3.06], [2.56, 9.53, 13.29], [3.31, 3.13, 12.65], [5.38, 0.8, 7.96], [1.88, 8.06, 2.14], [12.68, 14.46, 10.98], [12.42, 7.84, 13.74]]}}, "density": {"method": "The volume that VASP's r²SCAN+rVV10 gave after the learned potential's quench.", "known_error": "It was about 4% under the measured density in 32 chalcogenide glasses and films.", "g_per_cm3": 5.51}, "thermal_conductivity": {"method": "Calculated by the harmonic theory of Allen and Feldman, in r²SCAN+rVV10 without spin, by our plane-wave PAW DFT code. That relaxed the cell's atoms again at its volume, to 0.003 eV/Å, and found its force constants by perturbation theory, at 300 eV and Γ. They were interpolated to 4×4×4 wavevectors, with the long-ranged forces of the Born charges. A mode's diffusivity sums its couplings to the others by the heat flux, and we gave that sum's delta function a Gaussian's standard deviation of 0.33 meV, which is four spacings of the lower half of the modes. The modes have Bose–Einstein statistics, and the structure is frozen at every temperature. Anharmonicity, the long free paths of sound waves, any electrons' heat and a film's interfaces are left out.", "known_error": "It usually reads low, and it failed its check on changes. For about 35 chalcogenide glasses and films at room temperature, it gave a median of about 0.75 of the measured value, and 0.6 to 1.15 for eight in ten. Most bulk selenides read about 0.7, as did Ge₂Sb₂Te₅, the best-measured film, while one laboratory's films and two Te-rich glasses mostly read high. It followed the changes among bulk Ge–Ga–Se glasses, but among like tellurides it did worse than assuming none. Other temperatures are unchecked, and many such glasses soften or crystallise below 600 K.", "at_300_k_w_per_m_k": 0.15, "along_x_y_and_z_at_300_k_w_per_m_k": [0.156, 0.145, 0.15], "by_temperature_w_per_m_k": {"100 K": 0.139, "150 K": 0.146, "200 K": 0.148, "250 K": 0.15, "300 K": 0.15, "400 K": 0.151, "500 K": 0.151, "600 K": 0.151}}, "dielectric_response": {"method": "Perturbation theory in r²SCAN+rVV10 by our DFT code, on one shifted k-point, with the ions' part from the harmonic modes at Γ. One soft mode can dominate that part in a cell.", "known_error": "These weren't checked against measurements, and defect levels in a quenched cell's gap can inflate them. In 99 chalcogenide cells the electronic constant was a median 6% above that of a method in VASP, and the static one 9%. In this cell, the program warned that the k-points may be too few for this response.", "electronic_dielectric_constant": 22.3, "static_dielectric_constant": 38.6, "mean_born_charges_e": {"As": 0.31, "Sb": 2.4, "Te": -1.66}}, "run_times": ["r²SCAN+rVV10 relaxation, perturbation theory with a field and Allen–Feldman sums in our DFT code (102 atoms): 1,126 s on 16 vCPUs (AMD EPYC)."]}